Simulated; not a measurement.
{"formula": "Li2CuCl3", "space_group": "Imm2", "property": "effective masses", "method": {"name": "r²SCAN without spin–orbit coupling or phonons, as the bare bands' conductivity masses, averaged over each edge's carriers at 300 K", "program": "The DFT code and BoltzTraP2 26.3.1", "known_error": "We have no test on bands as narrow as its holes', whose masses depend strongly on the functional, and whose real carriers often hop as small polarons, while in our tests the electrons' masses of 12 semiconductors were 8% off HSE06's."}, "notes": ["A carrier's mass is the harmonic mean over directions.", "The distance to the next band is the least at one k-point, among the states within 0.1 eV of the edge.", "Values are capped at 50 mₑ. A heavier mass is only rough, and the interpolation's noise can make it far too light.", "Coordinates of k are in the reciprocal axes of the conventional cell.", "The remaining notes are on the crystal's structure and ground state.", "r²SCAN binds monovalent Cu in halides too weakly against divalent Cu and the metal, by 0.3 to 0.5 eV for each Cu atom in our tests against measurement. So it makes the real CuCl, CuBr and CuI unstable, and halides with less Cu too stable.", "r²SCAN puts Cu's and Ag's filled d levels too high, so such a compound's gap is typically 1 to 2 eV too narrow, and can close."], "caution": "The crystal's structure or ground state is in some doubt; see the notes after the results.", "values": {"electron_mass_mₑ": 0.46, "electron_masses_by_direction_mₑ": {"along a": 0.42, "along c": 0.48, "along b": 0.49}, "electron_density_of_states_mass_mₑ": 0.45, "effective_density_of_conduction_states_at_300_K_per_cm3": 7.7e+18, "conduction_bottom_at": "Γ", "distance_to_the_next_conduction_band_eV": 2.46, "hole_mass_mₑ": 5.2, "hole_masses_by_direction_mₑ": {"along a": 1.8, "along c": "over 50", "along b": "over 50"}, "hole_density_of_states_mass_mₑ": 13, "effective_density_of_valence_states_at_300_K_per_cm3": 1.2e+21, "valence_top_at": "zone-boundary point k = (0, 1, 0)", "distance_to_the_next_valence_band_eV": 0.13}, "structure": {"cell": {"a": 3.851, "b": 11.508, "c": 5.399}, "sites": [["Li", "4d", 0, 0.3345, 0], ["Cu", "2a", 0, 0, -0.0019], ["Cl", "2b", 0, 0.5, 0.741], ["Cl", "4d", 0, 0.1656, 0.7507]], "relaxed_in": "r²SCAN", "starting_structure": "a calculated one from the Alexandria database"}, "ground_state": {"method": "r²SCAN", "program": "dft", "energy_above_hull_meV_per_atom": 22, "magnetic_order": "none"}, "notes_on_the_results": {"notes": ["The valence band comes within 0.02 eV of its top at Γ too.", "Holes, whose edge lies at the zone-boundary point k = (0, 1, 0): 1.78 mₑ along a, 100 along c and 1800 along b, with a harmonic mean of 5.23. Their band comes within 0.02 eV of that edge at Γ, where the gap counts as direct. Their density-of-states mass, with all bands and valleys, is 13.4 mₑ. At the edge's own wavevector, the next band lies 0.25 eV lower. Among the states within 0.1 eV of the edge, that vertical distance falls to about 0.13 eV.", "The remaining notes are on the crystal's structure and ground state.", "Learned potentials relaxed some other structures of this formula and put them higher, and DFT didn't calculate them, so one may still be lower."]}, "run_times": {"this_property": ["r²SCAN single point with band energies, 6 runs (6 atoms, 72 k-points): from 6 s (bands at 21 k-points) to 30 s (bands at 194 k-points) on 4 vCPUs (Intel Xeon), summing to 1.7 min.", "BoltzTraP2, band interpolation and Boltzmann transport (6 atoms, 4 bands, 367 irreducible k-points): 19 s on 4 vCPUs (AMD EPYC).", "Together these used 7.9 vCPU-minutes."]}}